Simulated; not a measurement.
{"fragment": "cyclo[CH(CH2CH3)CH2CH2CH2CH2]", "formula": "C7H14", "face": "Ru(10-15)", "about": "Part of a network of reactions for the thermal atomic layer deposition of Ru on itself. The slab was cut from the crystal at rev-vdW-DF2's lattice (a = 2.711, c = 4.276 Å), and is 7.2 Å thick, with its lowest 50% of atoms held. It has narrow (0001) terraces, between steps of both close-packed sorts. In rev-vdW-DF2's tests of this slab with Cl, CO and an adatom, a finer k-mesh than the energies' moved an energy of adsorption by up to 0.01 eV (0.6%), a wider cell (where the site was the same) by 0.01 eV (0.6%), and more held layers by 0.13 eV (7.0%), where the percentages are of those energies' mean size.", "method": "Plane-wave PAW DFT. rev-vdW-DF2 made the structures and vibrations, from starts that learned potentials proposed, and r²SCAN+rVV10, optB88-vdW and RPBE are single points on those structures. optB88-vdW is close kin to rev-vdW-DF2, so their agreement shows little, and RPBE has no dispersion, so it binds large fragments too weakly. A star marks what is adsorbed. Each fragment is alone in its cell on a clean face, where a film that grows is crowded and rough. Energies are electronic, with no zero-point energy unless they say so. The slab is Ru80, with its lowest 40 atoms held, in a cell of 1.35 nm² by 25 Å, with a dipole correction. Its k-mesh is 2×2 shifted for structures and 3×3 for energies, which are extrapolated from a Gaussian smearing of 0.2 eV. Each energy had a search for lower electronic states. rev-vdW-DF2's also tested for a magnet, and the other methods have spin only where it found one. Free molecules and solids were relaxed in rev-vdW-DF2 too, in cells and meshes of their own, and each method has one cutoff for them and the slab. Atoms count as bonded within 1.22 times the sum of their covalent radii plus 0.1 Å, and hollows of different stacking aren't told apart. Wavenumbers are with the slab held still, so by the reduced mass the stretch of a bond to one of its atoms is too low, by up to about half where that atom is much the lighter.", "search": "The learned potential PET-MAD relaxed 112 starts, which were made by docking it at random sites. It then tried 96 changes to the lowest. Another learned potential relaxed 144 more starts. DFT relaxed 5 of the proposed structures.", "known_errors": ["Against 9 binding energies of H, O and small molecules on Ru, Rh and Ir, derived from measurements, the mean absolute error was 0.33 eV (29% of the mean size) in rev-vdW-DF2, 0.49 (43%) in r²SCAN+rVV10, 0.33 (29%) in optB88-vdW and 0.29 (25%) in RPBE. In rev-vdW-DF2, all of them were too strong. RPBE's error is mostly that of NH₃ and two alkanes, which it binds too weakly or not at all. In rev-vdW-DF2, 7 differences between them of over 0.2 eV (0.61 on average) were 25% off, and 100% had the right sign. So rev-vdW-DF2 missed our pass mark (0.2 eV and 25%, with differences under 50% off and 85% right in sign). Trends between faces are barely tested. No measured case had a halogen, a precursor or a large ligand, or was on Mo or a compound.", "A random 75 early fragments were searched again, about three times as hard and from another seed. In rev-vdW-DF2 that found a state over 0.1 eV lower (3% of a mean formation energy) in 6 of them, by at most 0.8 eV. The larger ones among them had had about 50 to 65 starts on PET-MAD, where later ones have 112."], "adsorption_energy_eV": {"reaction": "cyclo[CH(CH2CH3)CH2CH2CH2CH2](g) → cyclo[CH(CH2CH3)CH2CH2CH2CH2]*", "rev-vdW-DF2": -1.06, "r²SCAN+rVV10": -1.38, "optB88-vdW": -1.11, "RPBE": 0.29, "range": "1.67 eV, 174% of their mean size (0.32 eV without RPBE)", "signs": "differ, but only by RPBE's"}, "formation_energy_eV": {"reaction": "7 CH4(g) → cyclo[CH(CH2CH3)CH2CH2CH2CH2]* + 7 H2(g)", "rev-vdW-DF2": 3.57, "r²SCAN+rVV10": 3.89, "optB88-vdW": 3.55, "RPBE": 5.96, "range": "2.41 eV, 57% of their mean size (0.34 eV without RPBE)", "signs": "agree"}, "desorption": {"about": "Whole, by detailed balance with an ideal gas, assuming that every collision sticks with no barrier, on 15 sites a nm². It may react sooner. The adsorbate's atoms vibrate harmonically on a rigid slab, with imaginary modes and those under 50 cm⁻¹ raised to that, which understates the entropy of what is loosely bound.", "°C": [200, 300, 400], "rev-vdW-DF2_zero_point_change_on_adsorbing_eV": -0.06, "free_energy_of_adsorption_at_10_Pa_eV": {"rev-vdW-DF2": [0.18, 0.45, 0.71], "r²SCAN+rVV10": [-0.14, 0.13, 0.39], "optB88-vdW": [0.13, 0.4, 0.66]}, "log10_rate_constant_per_s": {"rev-vdW-DF2": [5.8, 7.8, 9.1], "r²SCAN+rVV10": [2.4, 5.0, 6.7], "optB88-vdW": [5.3, 7.4, 8.8], "range": [3.4, 2.8, 2.4]}, "unbound_at_this_structure_or_too_weakly_bound_for_a_rate_in": ["RPBE"]}, "in_rev-vdW-DF2": {"bonded": "C to 1 Ru; H to 1 Ru", "bonds_to_the_slab_Å": {"C10–Ru(s)": [2.54], "H11–Ru(s)": [2.0]}, "own_bonds_Å": {"C1–C5": 1.52, "C5–C8": 1.53, "C8–C10": 1.53, "C10–H11": 1.14, "C10–C13": 1.53, "C13–C16": 1.55, "C8–C19": 1.54, "C16–C19": 1.55}, "bader_charge_e": 0.01, "bader_charges_e": {"C1": 0.03, "C5": -0.03, "C8": 0.06, "C10": -0.05, "C13": 0.04, "C16": 0.03, "C19": 0.02}, "work_function_eV": {"clean": 4.87, "with_it": 4.15}, "d_band_centre_of_the_bonded_atoms_when_clean_eV": -1.32, "largest_move_of_a_slab_atom_Å": 0.05, "wavenumbers_cm-1": "33 51 54 62 101 104 112 138 180 202 286 388 451 556 622 748 817 836 861 873 907 927 931 983 999 1024 1028 1061 1102 1142 1145 1179 1199 1211 1214 1239 1256 1276 1281 1292 1315 1358 1422 1428 1431 1433 1449 1459 1479 2453 2555 2686 2798 2876 2892 2899 2932 2940 2967 2973 2986 3001 3012", "poses_and_their_eV_above_it_on_the_structures_mesh": [["C to 1 Ru; H to 1 Ru", 0.0], ["C to 1 Ru; H to 1 Ru", 0.04], ["no bond to the slab", 0.07], ["no bond to the slab", 0.09]], "structure_Å": "C1 0.00 0.00 2.98; H2 0.47 -0.83 2.43; H3 0.46 0.05 3.98; H4 -1.07 -0.25 3.09; C5 0.18 1.32 2.23; H6 -0.38 1.22 1.25; H7 1.28 1.49 2.06; C8 -0.40 2.55 2.93; H9 0.09 2.65 3.92; C10 -0.18 3.87 2.17; H11 -0.61 3.68 1.12; H12 0.88 4.20 2.15; C13 -1.13 4.87 2.83; H14 -0.64 5.31 3.71; H15 -1.39 5.70 2.15; C16 -2.36 4.02 3.24; H17 -2.67 4.25 4.26; H18 -3.21 4.23 2.58; C19 -1.93 2.54 3.10; H20 -2.26 1.92 3.94; H21 -2.38 2.10 2.18; Ru(s) 0.91 4.10 -0.11"}, "run_times": ["a search for a fragment's poses with the learned potential PET-MAD (101 atoms): 2,042 s on 16 vCPUs (Intel Xeon).", "relaxations with a learned potential, and not DFT (101 atoms): 55 s on one shared H100.", "rev-vdW-DF2 relaxation of a slab, 6 runs (80 to 101 atoms): 45 to 464 s each on 16 vCPUs (AMD EPYC, Intel Xeon).", "rev-vdW-DF2 single point on a slab, with a search for lower electronic states, 3 runs (80 to 101 atoms): 31 to 407 s each on 16 vCPUs (AMD EPYC).", "r²SCAN+rVV10 single point on a slab, with a search for lower electronic states, 2 runs (80 to 101 atoms): 170 to 400 s each on 16 vCPUs (AMD EPYC, Intel Xeon).", "optB88-vdW single point on a slab, with a search for lower electronic states, 2 runs (80 to 101 atoms): 45 to 78 s each on 16 vCPUs (AMD EPYC).", "RPBE single point on a slab, with a search for lower electronic states, 2 runs (80 to 101 atoms): 39 to 108 s each on 16 vCPUs (AMD EPYC, Intel Xeon).", "rev-vdW-DF2 force constants of an adsorbate by finite differences in the DFT code, 4 runs (101 atoms): 826 to 2,417 s each on 16 vCPUs (AMD EPYC, Intel Xeon)."]}